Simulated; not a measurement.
{"formula": "Ca2MnRh4Ge3", "space_group": "P-4m2", "property": "magnetic ground state among collinear orders", "method": {"name": "r²SCAN", "program": "dft", "known_error": "On metals of V to Ni other than oxides and halides in our tests, it told rightly whether a magnet has a net moment or is an antiferromagnet in 82 of 96, made strong magnets' net moments 14% too large on average, and gave moments to 13 of 22 that have no magnetic order. Its competing phases and elements may have used any of our builds. Put on one zero, their energies agreed within 0.13 meV per atom in nine of ten, but about one magnetic run in fifty ended in another state."}, "notes": ["The moments are spins alone, and a site's is that within a sphere whose radius is about 0.4 of its atom's shortest bond.", "Plain r²SCAN's moments in the antiferromagnetic metals that we tested were about right where the measured ones are large, but 1 to 2 μB too high where those are about 2 μB or less. Plain r²SCAN also gives moments, small or large, to many metals that have no magnetic order."], "caution": "Some of these results are doubtful; see the notes after them.", "values": {"magnetic_order": "antiferromagnetic", "kind_of_order_is_decided_in_this_method": true, "net_moment_μB_per_formula_unit": 0.0, "site_moments_μB": {"Mn": [3.77, -3.77]}, "list_of_orders": [{"order": "the ground state's order (spins opposed in all of the Mn–Mn pairs at 4.13 Å and none at 10.42 Å)", "energy_meV_per_magnetic_atom": -100}, {"order": "spins opposed in all of the Mn–Mn pairs at 4.13 Å and half at 10.42 Å", "energy_meV_per_magnetic_atom": -93}, {"order": "spins opposed in all of the Mn–Mn pairs at 4.13 Å and all at 10.42 Å", "energy_meV_per_magnetic_atom": -73}, {"order": "spins opposed in half of the Mn–Mn pairs at 4.13 Å and none at 10.42 Å", "energy_meV_per_magnetic_atom": -48}, {"order": "parallel spins", "energy_meV_per_magnetic_atom": 0}]}, "structure": {"cell": {"a": 4.166, "c": 10.242}, "sites": [["Ca", "2g", 0, 0.5, 0.253], ["Mn", "1a", 0, 0, 0], ["Rh", "1c", 0.5, 0.5, 0.5], ["Rh", "1d", 0, 0, 0.5], ["Rh", "2g", 0, 0.5, 0.8661], ["Ge", "1b", 0.5, 0.5, 0], ["Ge", "2g", 0, 0.5, 0.6266]], "relaxed_in": "r²SCAN", "starting_structure": "a calculated one from the Alexandria database"}, "ground_state": {"method": "r²SCAN", "program": "dft", "energy_above_hull_meV_per_atom": 4}, "notes_on_the_results": {"notes": ["By their coarse meshes of k-points, the list's energies can be several meV off.", "Spins are opposed in all of the Mn–Mn pairs at 4.17 Å and in none at 5.89 Å. The spins form alternating (110) layers, 2.9 Å apart.", "This is the lowest state found from seven collinear starts. The list's distances and energies, per Mn, are from rougher runs with fewer k-points, on the structure relaxed from parallel spins. With the two compared states relaxed and with the full k-points, this state lies 127 meV per Mn below parallel spins. The list leaves out further states, from −37 up."]}}